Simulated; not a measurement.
{"formula": "Pt2AuZn7", "space_group": "P3m1", "property": "optical response and colour of a metal", "method": {"name": "r²SCAN", "program": "dft", "known_error": "In our tests on 21 metals, its reflectance near 633 nm missed the measured one by 4 percentage points in the median, but by 19 to 28 in copper, TiN and AuAl₂, and in an earlier test by 38 in VN."}, "notes": ["The spectrum is that of independent particles, without local fields or spin–orbit coupling. The free electrons' damping isn't calculated, but taken as 0.1 eV. The transitions between bands are smeared by 0.1 eV, and their lifetimes, which would smooth peaks and dips, are left out.", "A reflectance is a flat surface's at normal incidence, and the colour is that of its mirror reflection in daylight. They and ε are means over polarisations. The film is free-standing and has that mean ε, and the sunlight is AM1.5G. The sphere is far smaller than the wavelength, and a value for a range is a mean over photon energy.", "The lowest plasmon is taken as the first energy at which ε₁ rises through zero with an ε₂ under 2, or under 5 if that zero is sharp. The strongest peak of energy loss can lie far higher. Over 8 eV ε₁ often grazes zero, so the plasmon can be many eV wide, and another zero could have counted. Its energy hasn't been tested against measurement."], "values": {"unscreened_plasma_energy_of_free_electrons_eV": 6.86, "least_unscreened_plasma_energy_over_polarisations_eV": 5.84, "polarisation_of_plasmon_and_onset": "across c", "lowest_plasmon_eV": 12.77, "interband_onset_eV": null, "reflectance_percent": {"450 nm": 60, "550 nm": 78, "633 nm": 85, "650 nm": 85}, "permittivity_at_633_nm": {"ε1": -20, "ε2": 9.1}, "interband_ε2": {"0.5 eV": 127, "0.75 eV": 82, "1 eV": 41, "1.25 eV": 30, "1.5 eV": 20, "2 eV": 8.1, "3 eV": 8.5, "5 eV": 4.5}, "plasmonic_quality_−ε1/ε2_at_633_nm": 2.2, "colour_CIELAB": {"L*": 91, "a*": 0, "b*": 15, "C*": 15}, "sunlight_absorbed_by_an_opaque_piece_percent": 20, "daylight_through_a_10_nm_film_percent": 36, "width_of_hyperbolic_range_eV": 0.0, "absorption_of_a_small_sphere_in_water_um2_per_um3": {"400 to 700 nm": 21, "700 to 1350 nm": 1.8}, "mean_interband_ε2_from_800_to_2500_nm": 55}, "structure": {"cell": {"a": 4.277, "c": 10.272}, "sites": [["Pt", "1a", 0, 0, 0], ["Pt", "1b", "1/3", "2/3", 0.344], ["Au", "1c", "2/3", "1/3", 0.6653], ["Zn", "1a", 0, 0, 0.2411], ["Zn", "1a", 0, 0, 0.4923], ["Zn", "1a", 0, 0, 0.7578], ["Zn", "1b", "1/3", "2/3", 0.0866], ["Zn", "1b", "1/3", "2/3", 0.5971], ["Zn", "1c", "2/3", "1/3", 0.3777], ["Zn", "1c", "2/3", "1/3", 0.9276]], "relaxed_in": "r²SCAN", "starting_structure": "a calculated one from the Alexandria database"}, "ground_state": {"method": "r²SCAN", "program": "dft", "energy_above_hull_meV_per_atom": 89, "magnetic_order": "none"}, "notes_on_the_results": {"notes": ["The free electrons' plasma energy is 6.86 eV (7.3 across c and 5.8 along c). The plasmon is given for light polarised across c, where the crystal conducts best. That polarisation's ε₁ first rises through zero at 7.12 eV, but with an ε₂ of 2.6 that is too damped to count as a plasmon. With such a loss a zero counts only if its width is under a fifth of its energy, and this one's width is 3.64 eV. The lowest zero that is sharp, or has little loss, is the plasmon at 12.77 eV.", "Up to 8 eV, the mean ε₂ of the transitions between bands has a local peak of 8.6 at 3.0 eV. For light polarised across c, the ε₂ of the transitions between bands is already over 1 at 0.3 eV, the lowest energy that is looked at, so no onset is given. A clear window, in which it stays under 1 just above the plasmon, is looked for only where the plasmon lies under 5 eV.", "The absorption of a small sphere of it in water has no strong, clear peak between 0.5 and 5 eV, but rises to 112 μm² per μm³ by 5 eV. The sphere's plasmon needs ε₁ near −3.5 and a small ε₂.", "From 7.73 eV to 7.92 eV, ε₁ is negative for one polarisation and positive for another, and that is the widest of several such stretches. But to count as hyperbolic it has to be larger in size than ε₂ in both, and no such range is 0.05 eV wide. Within that stretch it comes nearest at 7.80 eV, where ε is −0.14 + 3.4i across c and 0.12 + 3.0i along c."]}, "run_times": {"this_property": ["r²SCAN single point with independent-particle optics (10 atoms, 450 k-points, 131 bands, k·p interpolation between the k-points): 2.8 min on 4 vCPUs (Intel Xeon)."]}}